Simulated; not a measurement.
{"formula": "Ca3SiO", "space_group": "Pnma", "property": "self-trapping of a carrier as a small polaron", "of": {"carrier": "hole"}, "method": {"name": "r²SCAN supercell at one k-point, searched from several distortions in PBEsol, with the carrier's self-interaction avoided by taking its energy from an orbital of the distorted, neutral cell and its forces from a run with a twentieth of it", "program": "VASP 6.6.1, with our DFT code for the permittivities", "known_error": "In 34 cases in oxides and halides, of which only three were free holes, it agreed with measurement on whether a carrier traps itself."}, "notes": ["A starting distortion around a single atom was calculated for Ca, Si and O."], "caution": "The crystal's structure or ground state is in some doubt; see the notes after the results.", "values": {"trapping_energy_eV": 0.0}, "structure": {"cell": {"a": 6.638, "b": 9.396, "c": 6.656}, "sites": [["Ca", "4c", -0.0016, 0.25, 0.035], ["Ca", "8d", 0.2366, 0.5177, 0.2634], ["Si", "4c", 0.0055, 0.25, 0.5009], ["O", "4a", 0, 0, 0]], "relaxed_in": "r²SCAN", "starting_structure": "a measured one from the Crystallography Open Database"}, "ground_state": {"method": "r²SCAN", "program": "our DFT code", "energy_above_hull_meV_per_atom": 0, "magnetic_order": "none"}, "notes_on_the_results": {"notes": ["The supercell has 80 atoms, and its images lie 13.3 Å apart. In that cell, at one mean-value k-point, away from Γ, VASP relaxed five starting distortions with PBEsol, in which none bound the hole, and then the likeliest of them with r²SCAN. In r²SCAN, at that k-point, the undistorted cell's highest filled orbital is 57% on Si and 38% on Ca, counting only what lies within spheres about the atoms.", "No self-trapped hole was found. From the likeliest starting structure it spread too far to count as localised in both functionals, even when the forces that it exerts on the atoms were artificially increased. So the trapping energy is given as 0. A large polaron, wider than the cell, isn't ruled out.", "The remaining notes are on the crystal's structure and ground state.", "In r²SCAN, a gap as narrow as this crystal's is often half the real one, or less."]}, "run_times": {"this_property": ["Our DFT code, r²SCAN single point (20 atoms, 24 k-points): 11 s on 4 vCPUs (AMD EPYC).", "Our DFT code, r²SCAN DFPT permittivity and Born charges with their ground state (20 atoms, 24 k-points): 2.4 min on 16 vCPUs (AMD EPYC).", "Our DFT code, r²SCAN DFPT Γ-point phonons with their ground state (20 atoms, 24 k-points): 23 min on 16 vCPUs (AMD EPYC)."]}}